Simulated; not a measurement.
{"formula": "CuCdZnF6", "space_group": "P-31c", "property": "band gap", "method": {"name": "HSE06, without phonons or spin–orbit coupling", "program": "dft", "known_error": "In our tests on 44 magnetic insulators of 3d metals, HSE06 missed the measured gap, mostly an edge of absorption, by 0.7 eV on average, and was usually too wide."}, "notes": ["HSE06's band edges were sought on its k-mesh, at points where the ground state's bands lie at or near their edges, and where its own levels pointed to a narrower gap. So a place that symmetry doesn't fix is usually taken from those bands, and is only rough.", "Excitations within a partly filled d shell can absorb light far below this gap.", "Coordinates of k are in the reciprocal axes of the conventional cell.", "The remaining notes are on the crystal's structure and ground state.", "r²SCAN can choose the wrong magnetic order, or give one to a crystal that really has none."], "caution": "The crystal's structure or ground state is in some doubt; see the notes after the results.", "structure": {"cell": {"a": 5.255, "c": 9.519}, "sites": [["Cu", "2c", "1/3", "2/3", 0.25], ["Cd", "2b", 0, 0, 0], ["Zn", "2d", "2/3", "1/3", 0.25], ["F", "12i", 0.0012, 0.3513, 0.1358]], "relaxed_in": "r²SCAN", "starting_structure": "a calculated one from the Alexandria database"}, "values": {"band_gap_eV": 4.39, "gap_type": "indirect", "valence_top_at": "Γ", "conduction_bottom_at": "near k = (0.18, 0.16, 0.27)", "least_direct_gap_eV": 4.44, "least_direct_gap_at": "near k = (0.18, 0.16, 0.27)", "sizes_of_the_largest_moments_within_atomic_spheres_μB": {"Cu": 0.83}}, "ground_state": {"method": "r²SCAN", "program": "dft", "energy_above_hull_meV_per_atom": 42, "band_gap_eV": 1.14, "magnetic_order": "antiferromagnetic", "kind_of_order_is_decided_in_this_method": false}, "notes_on_the_results": {"notes": ["The remaining notes are on the crystal's structure and ground state.", "The magnetic order is undecided, since the lowest states are too close to rank with confidence.", "The gap depends on the order: in r²SCAN and on the same k-points, another state, with a net moment of 1.0 μB per formula unit, has a gap that is 0.12 eV narrower.", "A distortion to a lower symmetry strains the crystal by up to 2.8% and shifts atoms by up to 0.08 Å, which is averaged out in the structure that is given."]}, "run_times": {"this_property": ["HSE06 single point with band energies (18 atoms, 32 k-points, bands at 6 k-points, spin-polarised): 1.7 min on 16 vCPUs (Intel Xeon)."]}}